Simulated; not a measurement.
{"material": "Pm-3m SmRh(110) on I4/mcm CoSn₂(101)", "family": "joints between two conductors", "design": {"substrate": "CoSn2", "film": "SmRh", "fit": 1}, "method": "One abrupt interface between two stoichiometric slabs in vacuum, at 0 K, with the film strained to the substrate. Indices are on the axes of each space group's standard setting. Each crystal was relaxed beforehand in r²SCAN+rVV10 in VASP. The learned potential PET-MAD ranked its faces and endings, and with D3 chose the arrangement, and but for magnetic metals and some other magnets set the film's thinning and inner displacements and each slab's far face, which DFT holds as they are. r²SCAN+rVV10 in our DFT code (PAW, 480 eV, dipole correction) relaxed up to 6 Å on each side of the interface, and the same atoms of each slab alone, for up to three pairs of endings. The values are those of the pair with the highest work of separation less the cost of its two cuts, which is the potential's less what the bare slabs gain in DFT.", "check_against_measurements": {"summary": "The works were compared with published values for 30 pairs. The 6 pairs of solid elements, whose values rest on estimated surface energies, were 0.27 J/m² off (root mean square), but the 24 of a metal on a carbide, nitride or boride, mostly measured as liquid drops and then raised by 28% (the median by which the solid metals' calculated surface energies exceed their liquids' measured surface tensions), were 1.3 J/m² too high on average, and their differences hardly beat predicting none (1.15 against 1.26 J/m²). The work functions of 41 faces, nearly all of elements, were 0.31 eV off, and 0.11 eV too low on average. Works between other compounds, and the distance, are unchecked. About a fifth of the library was added after this comparison: most of its magnets, ordered alloys and semimetals, every crystal of over 24 atoms, and those with Pr, Nd or a noble gas.", "properties": {"work of separation": {"bar": "missed, with an error in a change of 1.18 J/m², against a bar of 0.45 and 1.44 for predicting no change", "least_change_taken_as_resolved": "1.45 J/m²"}, "contact potential": {"bar": "missed, with an error in a change of 0.41 eV, against a bar of 0.30 and 0.82 for predicting no change", "least_change_taken_as_resolved": "0.45 eV"}}}, "warnings": ["The 4f electrons of Sm are held in the core, as for a trivalent atom, by pslibrary's PAW files with an added f projector that was set by agreement with VASP.", "Nothing tests how far the two crystals would react in time, or whether this interface could be grown. Other faces, endings or oxygen contents can give very different values."], "caution": "Some of these results are doubtful; see the notes after them.", "substrate": {"formula": "CoSn2", "space_group": "I4/mcm", "lattice_lengths_A": [6.29, 6.29, 5.416], "face": "(101)", "cells_in_the_ending": 1, "outer_planes_before_relaxing": "Sn, Co at 0.3 Å, Sn at 0.7 Å, Sn at 2.1 Å", "on_the_relaxed_bare_face": "each element's outermost atom lies at a depth of 0.0 Å for Sn and 0.5 Å for Co", "bare_work_function_eV": 4.43}, "film": {"formula": "SmRh", "space_group": "Pm-3m", "lattice_lengths_A": [3.468, 3.468, 3.468], "face": "(110)", "cells_in_the_ending": 1, "outer_planes_before_relaxing": "SmRh, SmRh at 2.5 Å", "on_the_relaxed_bare_face": "each element's outermost atom lies at a depth of 0.0 Å for Sm and 0.3 Å for Rh", "note": "The lattice lengths are the unstrained crystal's, and the bare levels the strained film's.", "bare_work_function_eV": 3.51}, "fit": "3 cells of SmRh(110) on 2 of CoSn₂(101), with [1-11] along [010], in 52.2 Å² and 66 atoms; the film is strained by +4.7% and −2.3% in the plane and −1.0% along its normal", "values": {"work_of_separation_J_per_m2": 2.34, "shortest_distance_across_A": 2.58, "contact_potential_eV": -0.92}, "standard_errors": {}, "definitions": {"work_of_separation_J_per_m2": "The energy to part the interface into two relaxed slabs, with the film still strained.", "shortest_distance_across_A": "The shortest distance between an atom of the substrate and one of the film.", "contact_potential_eV": "The film's work function less the substrate's, on the bare faces that join."}, "search": ["the learned potential PET-MAD, with D3's dispersion, relaxed 32 placings, and has a work of separation of 2.59 J/m² for this one", "CoSn₂ ends, before relaxing and in one cell of its face, in Sn, Co at 0.3 Å, Sn at 0.7 Å, Sn at 2.1 Å", "SmRh ends, before relaxing and in one cell of its face, in SmRh, SmRh at 2.5 Å", "the potential has no spin, and was given Y in place of Sm"], "other_endings": [], "bonding": "shortest distance across 2.58 Å (Rh–Sn, the film's atom first); contacts within 1.17 times their covalent radii and 0.7 Å of both atoms' shortest: Rh–Sn 9.6 per nm² at 2.58–2.87 Å, Rh–Co 3.8 per nm² at 2.75–2.82 Å, Sm–Co 3.8 per nm² at 2.89–2.97 Å, Sm–Sn 7.7 per nm² at 3.08–3.41 Å", "structure": {"cell_A": [[-3.799, 5.013, 0.0], [-6.615, -5.013, 0.0], [0.0, 0.0, 35.84]], "symbols": "Sn Co Sn Sn Co Sn Sn Co Sn Sn Co Sn Sn Co Sn Sn Co Sn Sn Co Sn Sn Co Sn Sn Co Sn Sn Co Sn Sn Co Sn Sn Co Sn Sm Rh Sm Rh Sm Rh Sm Rh Sm Rh Sm Rh Sm Rh Sm Rh Sm Rh Sm Rh Sm Rh Sm Rh Sm Rh Sm Rh Sm Rh", "substrate_atoms": 36, "positions_from_the_learned_potential_A": [[-1.43, 0.57, 6.81], [-4.02, 0.82, 7.37], [-2.91, 3.28, 7.29], [-6.85, -2.47, 8.79], [-5.51, -0.21, 9.27], [-2.88, 0.43, 9.57], [-2.89, 3.07, 10.87], [-6.9, -1.28, 11.26], [-6.96, -3.95, 11.57], [-3.03, 0.32, 12.95], [-8.3, -2.34, 13.25], [-5.68, -1.68, 13.61], [-7.13, -4.05, 14.91], [-3.08, 1.64, 15.25], [-8.37, -1.09, 15.71], [-5.87, -1.9, 17.13], [-4.51, 0.47, 17.19], [-1.99, 1.28, 17.64], [-6.64, 0.57, 6.81], [-9.23, 0.82, 7.37], [-4.32, -1.73, 7.29], [-5.44, 2.55, 8.79], [-0.3, -0.21, 9.27], [-8.08, 0.43, 9.57], [-4.29, -1.95, 10.87], [-1.7, -1.28, 11.26], [-5.55, 1.07, 11.57], [-8.23, 0.33, 12.94], [-6.87, 2.66, 13.28], [-4.28, 3.34, 13.61], [-5.66, 0.94, 14.92], [-4.51, -3.4, 15.26], [-3.16, -1.14, 15.76], [-4.34, 3.13, 17.13], [-6.03, -4.48, 17.18], [-7.11, 1.15, 17.55], [-5.45, -0.77, 29.03], [-7.34, 1.73, 28.82], [-5.61, 1.73, 26.68], [-7.18, -0.77, 26.76], [-5.45, -0.77, 24.36], [-7.35, 1.73, 24.36], [-5.6, 1.75, 22.13], [-7.23, -0.74, 22.01], [-5.4, -0.57, 19.81], [-7.42, 1.8, 20.01], [-8.92, -0.77, 29.03], [-7.02, -3.29, 28.82], [-5.28, -3.28, 26.68], [-4.04, 4.24, 26.76], [-8.92, -0.77, 24.36], [-7.02, -3.28, 24.36], [-5.35, -3.27, 22.07], [-4.02, 4.21, 21.93], [-8.91, -0.74, 19.56], [-6.83, -3.1, 19.57], [-1.98, -0.77, 29.03], [-3.87, 1.73, 28.82], [-2.14, 1.73, 26.68], [-3.71, -0.77, 26.76], [-1.98, -0.77, 24.36], [-3.88, 1.73, 24.36], [-2.12, 1.74, 21.94], [-3.67, -0.77, 22.06], [-2.02, -0.95, 19.72], [-3.87, 1.85, 19.65]], "relaxed_positions_A": [[-1.43, 0.57, 6.81], [-4.02, 0.82, 7.37], [-2.91, 3.28, 7.29], [-6.85, -2.47, 8.79], [-5.51, -0.21, 9.27], [-2.88, 0.43, 9.57], [-2.89, 3.07, 10.87], [-6.9, -1.28, 11.26], [-6.96, -3.95, 11.57], [-3.02, 0.32, 12.97], [-8.29, -2.33, 13.26], [-5.67, -1.69, 13.64], [-7.13, -4.04, 14.94], [-3.05, 1.66, 15.3], [-8.36, -1.06, 15.74], [-5.83, -1.88, 17.12], [-4.49, 0.47, 17.29], [-1.99, 1.27, 17.72], [-6.64, 0.57, 6.81], [-9.23, 0.82, 7.37], [-4.32, -1.73, 7.29], [-5.44, 2.55, 8.79], [-0.3, -0.21, 9.27], [-8.08, 0.43, 9.57], [-4.29, -1.95, 10.87], [-1.7, -1.28, 11.26], [-5.55, 1.07, 11.57], [-8.22, 0.33, 12.97], [-6.87, 2.66, 13.31], [-4.27, 3.34, 13.62], [-5.65, 0.95, 14.98], [-4.51, -3.39, 15.34], [-3.15, -1.11, 15.78], [-4.34, 3.13, 17.11], [-6.05, -4.48, 17.24], [-7.1, 1.16, 17.64], [-5.47, -0.93, 29.27], [-7.37, 1.57, 29.06], [-5.63, 1.58, 26.91], [-7.21, -0.93, 27.0], [-5.47, -0.93, 24.6], [-7.37, 1.58, 24.6], [-5.62, 1.63, 22.32], [-7.24, -0.86, 22.16], [-5.38, -0.63, 19.9], [-7.44, 1.77, 20.12], [-8.94, -0.93, 29.27], [-7.04, -3.44, 29.06], [-5.3, -3.44, 26.91], [-4.06, 4.08, 27.0], [-8.94, -0.93, 24.6], [-7.05, -3.44, 24.6], [-5.38, -3.41, 22.23], [-4.03, 4.07, 22.09], [-8.91, -0.81, 19.62], [-6.69, -3.09, 19.53], [-2.0, -0.93, 29.27], [-3.9, 1.57, 29.06], [-2.16, 1.58, 26.91], [-3.74, -0.93, 27.0], [-2.0, -0.93, 24.6], [-3.9, 1.58, 24.6], [-2.15, 1.63, 22.06], [-3.69, -0.91, 22.24], [-2.03, -1.02, 19.79], [-3.96, 1.87, 19.67]], "largest_force_eV_per_A": 0.037}, "notes_on_the_results": {"known_limit": "Where our DFT code holds a lanthanide's 4f shell in the core, it uses pslibrary's PAW files with an added f projector. That projector was set by agreement with VASP, so a repeat in VASP isn't wholly independent. "}, "run_times": ["structure search with the learned potential PET-MAD and D3 (66 atoms): 107 s on 16 vCPUs (AMD EPYC).", "r²SCAN+rVV10 relaxation of a slab in our DFT code, 3 runs (30 to 66 atoms): 48 to 149 s each on 16 vCPUs (AMD EPYC).", "r²SCAN+rVV10 single point of a slab in our DFT code, 3 runs (30 to 66 atoms): 45 to 172 s each on 16 vCPUs (AMD EPYC)."]}